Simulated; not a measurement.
{"formula": "C6H12MgO14P2", "space_group": "P-1", "property": "spin–orbit splittings at the band edges", "method": {"name": "r²SCAN with spin–orbit coupling", "program": "dft", "known_error": "In our tests on 11 semiconductors with no atom heavier than tellurium, r²SCAN's split-off energies were typically 5% under the measured ones (in Carrier and Wei, arXiv:cond-mat/0403409), while its gaps are usually too narrow, and its spin splittings have had only one test against measurement (Sakano et al., arXiv:1205.3005)."}, "notes": ["The bands, and so the gap, were made self-consistent with spin–orbit coupling, with no atom moved.", "The crystal has an inversion, which with time reversal keeps every level twofold, so no band's spins are split.", "Coordinates of k are in the reciprocal axes of the conventional cell.", "The remaining notes are on the crystal's structure and ground state.", "The gap in r²SCAN+rVV10 is typically 20 to 30% too narrow, by our tests."], "structure": {"cell": {"a": 5.046, "b": 5.302, "c": 11.8, "alpha": 87.04, "beta": 88.69, "gamma": 86.47}, "sites": [["Mg", "1a", 0, 0, 0], ["H", "2i", 0.0604, 0.9954, 0.4005], ["H", "2i", 0.2127, 0.1545, 0.7996], ["H", "2i", 0.3022, 0.0626, 0.2839], ["H", "2i", 0.3783, 0.7563, 0.8361], ["H", "2i", 0.4515, 0.3053, 0.5551], ["H", "2i", 0.4408, 0.1263, 0.8883], ["C", "2i", -0.0195, 0.6417, 0.6744], ["C", "2i", 0.1358, 0.1261, 0.3364], ["C", "2i", 0.209, 0.5689, 0.5989], ["P", "2i", 0.2663, 0.4928, 0.1354], ["O", "2i", 0.0879, 0.5482, 0.2494], ["O", "2i", 0.1576, 0.2845, 0.0755], ["O", "2i", 0.2747, 0.7527, 0.0784], ["O", "2i", 0.2794, 0.0471, 0.8632], ["O", "2i", 0.2979, 0.3313, 0.6106], ["O", "2i", 0.3009, 0.7243, 0.5302], ["O", "2i", 0.4486, 0.5823, 0.8188]], "relaxed_in": "r²SCAN+rVV10", "starting_structure": "a measured one from the Crystallography Open Database"}, "values": {"r²SCAN_gap_without_the_coupling_eV": 3.72, "r²SCAN_gap_with_the_coupling_eV": 3.72, "valence_top_at": "zone-boundary point k = (0.5, 0.5, 0.5)", "conduction_bottom_at": "near k = (0.5, 0.42, −0.17)", "valence_spin_splitting_meV": 0, "valence_spin_splitting_coefficient_α_eV_Å": 0, "conduction_spin_splitting_meV": 0, "conduction_spin_splitting_coefficient_α_eV_Å": 0}, "ground_state": {"method": "r²SCAN+rVV10", "program": "dft", "energy_above_hull_meV_per_atom": 132, "magnetic_order": "none"}, "notes_on_the_results": {"notes": ["Without the coupling, neither edge is a threefold level that lies clear of the other bands, so no split-off energy is given.", "The remaining notes are on the crystal's structure and ground state.", "Its volume ends 6% smaller than in the measured structure from which it began. The calculation leaves out thermal and zero-point expansion."]}, "run_times": {"this_property": ["r²SCAN single point, 2 runs (35 atoms): 7 s (32 k-points) and 17 s (128 k-points) on 16 vCPUs (AMD EPYC).", "r²SCAN single point with band energies, 3 runs (35 atoms, 32 k-points): from 7 s (bands at 15 k-points) to 20 s (bands at 134 k-points) on 16 vCPUs (AMD EPYC), summing to 35 s.", "r²SCAN+SOC single point with band energies (35 atoms, 32 k-points, with a search for the band edges over many further k-points): 34 s on 16 vCPUs (AMD EPYC).", "Together these used 25 vCPU-minutes."]}}